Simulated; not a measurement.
{"formula": "Sr2CoScAsO3", "space_group": "P4/nmm", "property": "dilute substitutional solute", "of": {"solute": "Y"}, "method": {"name": "r²SCAN supercell, relaxed in a fixed cell and corrected for its strain", "program": "dft", "known_error": "In pure non-magnetic metals, plain r²SCAN missed 22 measured heats of solution by 0.13 eV on average and up to 0.5, 32 changes of volume by 0.6 Å³ and up to 3.8, with transition metals' the worst, and 18 bindings with a vacancy by 0.07 eV and up to 0.2, and all three heats at saturation were 0.3 to 0.7 eV too high; no compound was checked; no magnet was checked in this functional."}, "notes": ["An element's sites are numbered in the order in which the structure lists them.", "The remaining notes are on the crystal's structure and ground state.", "Without a U, r²SCAN can turn an insulating oxide or halide with moments into a metal.", "r²SCAN can give a metal moments that are too large, or that the real one lacks, and can choose the wrong order."], "caution": "The crystal's structure or ground state is in some doubt; see the notes after the results.", "structure": {"origin_choice": 2, "cell": {"a": 4.047, "c": 15.478}, "sites": [["Sr", "2c", 0.25, 0.25, 0.1821], ["Sr", "2c", 0.25, 0.25, 0.4124], ["Co", "2a", 0.75, 0.25, 0], ["Sc", "2c", 0.25, 0.25, 0.6957], ["As", "2c", 0.25, 0.25, 0.9258], ["O", "2c", 0.25, 0.25, 0.5679], ["O", "4f", 0.75, 0.25, 0.2827]], "relaxed_in": "r²SCAN", "starting_structure": "a calculated one from the Open Quantum Materials Database"}, "values": {"replaces": "Sc", "heat_of_solution_from_its_element_eV": -3.62, "chemical_potential_of_the_replaced_atom_for_that_heat_from_its_element_eV": -4.69, "replaces_at_saturation": "Sr", "site_at_saturation": ["Sr", "2c", 0.25, 0.25, 0.1821], "heat_of_solution_at_saturation_eV": 0.73, "change_of_volume_Å3_per_solute_atom": 10.6}, "ground_state": {"method": "r²SCAN", "program": "dft", "energy_above_hull_meV_per_atom": 0, "magnetic_order": "ferromagnetic", "kind_of_order_is_decided_in_this_method": false}, "notes_on_the_results": {"notes": ["One atom of Y took the place of one of Sc or Sr or Co or As or O in a ferromagnetic supercell of 80 atoms that repeats every 9.0 Å, and the atoms were relaxed in the fixed cell. Each of seven unlike sites was calculated.", "Its heat of solution on Sc is −3.62 eV, counted from hcp Y (space group P6_3/mmc, ferromagnetic in r²SCAN, unlike the real metal; the moments lower that metal by about 40 meV per Y atom), so dissolving it gives off heat. That is for the growth of the host that favours the solute most, with a chemical potential, counted from the element at 0 K, of −4.69 eV for Sc, in equilibrium with elemental Co, solid SrO from the Materials Project, solid SrSc₂O₄ from the Materials Project and solid CoAs₂ from the Materials Project. The heat would be −3.38 eV on Sr1, −3.00 eV on Sr2, −0.63 eV on Co, 2.34 eV on As, 4.21 eV on O1 and 7.15 eV on O2, in the growth that favours each. So those differences needn't be site preferences. The Y prefers the site of Sc to that of Sr1 by 0.24 eV where the host is grown poorest in Sc or Sr, the site of Sc to that of Sr1 by 0.11 eV where it is poorest in Co, the site of Sr1 to that of Sc by 0.13 eV where it is poorest in As, and the site of Sr1 to that of Sc by 0.17 eV where it is poorest in O. At saturation the heat on Sr1 is 0.73 eV, with chemical potentials, counted from the elements at 0 K, of −3.68 eV for Y and −2.12 eV for Sr, in equilibrium with elemental Co, solid SrCo₂As₂ from the Materials Project, solid SrSc₂O₄ from the Materials Project, solid SrAs from the Materials Project and solid Y₂O₃ from the Materials Project. The higher the heat at saturation, the less dissolves.", "With the Y on Sc, relaxing moves the nearest atoms: 5 O by 0.10 Å outwards on average. The Y ends 0.06 Å off the site, and as nearest neighbours has 5 O at 2.12 to 2.15 Å. By the cell's stress and the host's bulk modulus, each atom of Y would swell the crystal by 10.6 Å³, or 67% of a mean atom's volume. For the fixed cell's strain, 0.02 eV has been taken off its energy there. For a large misfit, larger cells changed the heats by up to 0.2 eV in our three tests, and may change them by more. The Y has next to no moment. It leaves the crystal's net moment as it is.", "On Sr1 the Y would change the volume by −7.9 Å³, has next to no moment, and has 4 O at 2.31 Å. On Sr2 it would change the volume by −4.5 Å³, has next to no moment, and has 9 O at 2.15 to 3.10 Å. On As it would change the volume by +21.8 Å³, ends 0.77 Å off the site, has a moment of 0.11 μB along the host's, and has 4 Co at 2.57 to 2.71 Å and 1 As at 3.04 Å. On O1 it would change the volume by +14.5 Å³, ends 2.34 Å off the site, has next to no moment, and has 4 O at 2.15 to 2.23 Å.", "With the Y on Co, a check fails. It changes the moments of atoms over 5.1 Å away by up to 0.8 μB, so the supercell has left the crystal's magnetic state. With the Y on O2, a check fails. It changes the moments of atoms over 5.1 Å away by up to 0.9 μB, so the supercell has left the crystal's magnetic state. That bears only on a much dearer site's figure.", "No site between the atoms was calculated. Each cell was relaxed again after the Y had been pushed 0.3 Å off its place, so that no symmetry could hold it. That gained no more than 0.02 eV. A lower form may still have been missed. Zero-point motion and the entropy of vibrations are left out.", "The remaining notes are on the crystal's structure and ground state.", "The magnetic order is undecided, since the lowest states are too close to rank with confidence."]}, "run_times": {"this_property": ["Choice of a supercell: 2 s on 16 vCPUs (AMD EPYC).", "r²SCAN single point, 3 runs (16 atoms, 600 k-points, spin-polarised): 2.0 to 3.5 min each on 16 vCPUs (AMD EPYC), summing to 8.9 min.", "r²SCAN single point, 7 runs (80 atoms, 120 k-points, spin-polarised): 6.2 to 14 min each on 32 vCPUs, summing to 68 min.", "r²SCAN relaxation in a fixed cell, 21 runs (80 atoms, 18 k-points, spin-polarised): from 2.7 min (7 steps) to 30 min (36 steps) on 16 vCPUs, summing to 3.0 h.", "Together these used 86 vCPU-hours.", "Its runs, timed or not, include those on the perfect crystal, but not any shared ones behind its elements' energies and its competing phases."]}}